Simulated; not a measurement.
{"formula": "C10H12Cl4CoN2", "space_group": "P-1", "property": "electric field gradients and quadrupole couplings", "method": {"name": "r²SCAN+rVV10", "program": "dft", "known_error": "In our tests on 74 crystals, none a known magnet or with a U, 83 quadrupole couplings lay typically 10% from the measured ones, but small ones can be far off, and in four salts with nearly degenerate d orbitals Fe's Mössbauer splittings were mostly 1.6 to 3 times too large."}, "notes": ["The gradients are for atoms at rest. Vzz is the tensor's principal value of largest size. A coupling is the size of eQVzz/h, for the isotope's tabulated quadrupole moment Q (Stone, IAEA, INDC(NDS)-0833, 2021). A site's number counts its element's sites in the structure's order.", "The gradients are those of the magnetic state, whose order, uneven filling of the orbitals or slight distortion can give a site a gradient or an asymmetry that the structure's symmetry forbids. Where it makes a site's atoms differ, the largest is given. An NQR line leaves out the hyperfine field of that order, which would split it.", "Our tests had no ²H, and no ¹⁴N in a molecule. Where water or a CH₃, NH₃ or NH₄ group turns, a measured coupling is an average, and can be far smaller.", "The remaining notes are on the crystal's structure and ground state.", "Without a U, the gap in r²SCAN+rVV10 of a compound with moments on an open d shell can be several times too narrow.", "r²SCAN+rVV10 can choose the wrong magnetic order, or give one to a crystal that really has none."], "caution": "Some of these results are doubtful; see the notes after them.", "values": {"sites": {"N1": {"Vzz_1e21_V_per_m2": 1.75, "asymmetry": 0.56, "isotope": "14N", "quadrupole_coupling_size_MHz": 0.866, "highest_NQR_line_MHz": 0.772}, "N2": {"Vzz_1e21_V_per_m2": 1.62, "asymmetry": 0.29, "isotope": "14N", "quadrupole_coupling_size_MHz": 0.799, "highest_NQR_line_MHz": 0.657}, "H1": {"Vzz_1e21_V_per_m2": 2.74, "asymmetry": 0.05, "isotope": "2H", "quadrupole_coupling_size_MHz": 0.189, "highest_NQR_line_MHz": 0.144}, "H2": {"Vzz_1e21_V_per_m2": 2.76, "asymmetry": 0.03, "isotope": "2H", "quadrupole_coupling_size_MHz": 0.191, "highest_NQR_line_MHz": 0.145}, "H3": {"Vzz_1e21_V_per_m2": 2.79, "asymmetry": 0.06, "isotope": "2H", "quadrupole_coupling_size_MHz": 0.193, "highest_NQR_line_MHz": 0.148}, "H4": {"Vzz_1e21_V_per_m2": 2.75, "asymmetry": 0.02, "isotope": "2H", "quadrupole_coupling_size_MHz": 0.19, "highest_NQR_line_MHz": 0.143}, "H5": {"Vzz_1e21_V_per_m2": 2.83, "asymmetry": 0.04, "isotope": "2H", "quadrupole_coupling_size_MHz": 0.195, "highest_NQR_line_MHz": 0.149}, "H6": {"Vzz_1e21_V_per_m2": 2.82, "asymmetry": 0.04, "isotope": "2H", "quadrupole_coupling_size_MHz": 0.195, "highest_NQR_line_MHz": 0.148}, "H7": {"Vzz_1e21_V_per_m2": 2.86, "asymmetry": 0.04, "isotope": "2H", "quadrupole_coupling_size_MHz": 0.197, "highest_NQR_line_MHz": 0.15}, "H8": {"Vzz_1e21_V_per_m2": 2.79, "asymmetry": 0.05, "isotope": "2H", "quadrupole_coupling_size_MHz": 0.193, "highest_NQR_line_MHz": 0.147}, "H9": {"Vzz_1e21_V_per_m2": 2.97, "asymmetry": 0.1, "isotope": "2H", "quadrupole_coupling_size_MHz": 0.205, "highest_NQR_line_MHz": 0.159}, "H10": {"Vzz_1e21_V_per_m2": 2.95, "asymmetry": 0.12, "isotope": "2H", "quadrupole_coupling_size_MHz": 0.204, "highest_NQR_line_MHz": 0.159}, "H11": {"Vzz_1e21_V_per_m2": 2.8, "asymmetry": 0.06, "isotope": "2H", "quadrupole_coupling_size_MHz": 0.194, "highest_NQR_line_MHz": 0.148}, "H12": {"Vzz_1e21_V_per_m2": 2.84, "asymmetry": 0.06, "isotope": "2H", "quadrupole_coupling_size_MHz": 0.196, "highest_NQR_line_MHz": 0.15}, "Co": {"Vzz_1e21_V_per_m2": -0.82, "asymmetry": 0.9, "isotope": "59Co", "quadrupole_coupling_size_MHz": 8.38, "highest_NQR_line_MHz": 1.64}, "C1": {"Vzz_1e21_V_per_m2": 4.68, "asymmetry": 0.1}, "C2": {"Vzz_1e21_V_per_m2": 4.57, "asymmetry": 0.12}, "C3": {"Vzz_1e21_V_per_m2": -3.6, "asymmetry": 0.72}, "C4": {"Vzz_1e21_V_per_m2": 3.34, "asymmetry": 0.19}, "C5": {"Vzz_1e21_V_per_m2": 3.08, "asymmetry": 0.15}, "C6": {"Vzz_1e21_V_per_m2": -3.56, "asymmetry": 0.74}, "C7": {"Vzz_1e21_V_per_m2": 3.32, "asymmetry": 0.21}, "C8": {"Vzz_1e21_V_per_m2": 3.21, "asymmetry": 0.23}, "C9": {"Vzz_1e21_V_per_m2": -3.57, "asymmetry": 0.79}, "C10": {"Vzz_1e21_V_per_m2": -3.67, "asymmetry": 0.83}, "Cl1": {"Vzz_1e21_V_per_m2": 8.68, "asymmetry": 0.19, "Vzz_axis": "towards a neighbouring Co", "isotope": "35Cl", "quadrupole_coupling_size_MHz": 17.1, "highest_NQR_line_MHz": 8.62}, "Cl2": {"Vzz_1e21_V_per_m2": 7.95, "asymmetry": 0.13, "Vzz_axis": "towards a neighbouring Co", "isotope": "35Cl", "quadrupole_coupling_size_MHz": 15.7, "highest_NQR_line_MHz": 7.87}, "Cl3": {"Vzz_1e21_V_per_m2": 8.74, "asymmetry": 0.02, "Vzz_axis": "towards a neighbouring Co", "isotope": "35Cl", "quadrupole_coupling_size_MHz": 17.3, "highest_NQR_line_MHz": 8.64}, "Cl4": {"Vzz_1e21_V_per_m2": 8.38, "asymmetry": 0.25, "Vzz_axis": "towards a neighbouring Co", "isotope": "35Cl", "quadrupole_coupling_size_MHz": 16.5, "highest_NQR_line_MHz": 8.36}}}, "structure": {"cell": {"a": 7.504, "b": 7.89, "c": 12.146, "alpha": 89.58, "beta": 83.06, "gamma": 80.08}, "sites": [["N", "2i", 0.2047, 0.3372, 0.411], ["N", "2i", 0.2483, 0.7384, 0.9251], ["H", "2i", 0.0283, 0.5795, 0.663], ["H", "2i", 0.0734, 0.8911, 0.3727], ["H", "2i", 0.0925, 0.548, 0.924], ["H", "2i", 0.127, 0.9477, 0.1863], ["H", "2i", 0.1658, 0.2519, 0.1478], ["H", "2i", 0.1636, 0.1462, 0.8474], ["H", "2i", 0.2206, 0.7288, 0.5233], ["H", "2i", 0.2637, 0.0997, 0.6346], ["H", "2i", 0.2803, 0.3999, 0.3533], ["H", "2i", 0.3489, 0.6547, 0.9574], ["H", "2i", 0.4052, 0.9294, 0.9217], ["H", "2i", 0.4335, 0.2554, 0.4884], ["Co", "2i", 0.445, 0.6755, 0.2199], ["C", "2i", 0.0077, 0.1733, 0.5662], ["C", "2i", 0.0189, 0.0377, 0.1557], ["C", "2i", 0.026, 0.3454, 0.4041], ["C", "2i", 0.0421, 0.2064, 0.1343], ["C", "2i", 0.0765, 0.737, 0.5182], ["C", "2i", 0.096, 0.6819, 0.9064], ["C", "2i", 0.1422, 0.0155, 0.8627], ["C", "2i", 0.1925, 0.1674, 0.5706], ["C", "2i", 0.2763, 0.8993, 0.904], ["C", "2i", 0.2899, 0.2517, 0.4909], ["Cl", "2i", 0.1721, 0.6013, 0.1987], ["Cl", "2i", 0.3951, 0.3183, 0.9496], ["Cl", "2i", 0.4084, 0.9376, 0.3004], ["Cl", "2i", 0.417, 0.5318, 0.6744]], "relaxed_in": "r²SCAN+rVV10", "starting_structure": "a measured one from the Crystallography Open Database"}, "ground_state": {"method": "r²SCAN+rVV10", "program": "dft", "energy_above_hull_meV_per_atom": 171, "magnetic_order": "ferromagnetic", "kind_of_order_is_decided_in_this_method": false}, "notes_on_the_results": {"notes": ["By Löwdin's projections, Cl1's p orbital along the axis of Vzz holds 1.80 electrons, and the two across it 1.94 each on average; Cl3's p orbital along the axis of Vzz holds 1.80 electrons, and the two across it 1.94 each on average; Cl4's p orbital along the axis of Vzz holds 1.80 electrons, and the two across it 1.94 each on average. These counts move charge from anions to cations, so they compare only between sites with like neighbours, and to about 0.03 electron. In our tests an imbalance of under 0.2 electron followed the gradient poorly.", "Where the asymmetry is near 1, Vzz's sign and axis say little.", "The remaining notes are on the crystal's structure and ground state.", "The magnetic order is undecided, since the lowest states are too close to rank with confidence."]}, "run_times": {"this_property": ["r²SCAN+rVV10 single point with electric field gradients (58 atoms, 60 k-points, spin-polarised): 1.8 min on 16 vCPUs (AMD EPYC).", "r²SCAN+rVV10 single point (58 atoms, 60 k-points, spin-polarised): 2.6 min on 16 vCPUs (AMD EPYC).", "Together these used 70 vCPU-minutes."]}}